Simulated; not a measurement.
{"formula": "Cs2Mg3SiAs4", "space_group": "C222", "property": "band gap", "method": {"name": "HSE06, without phonons or spin–orbit coupling, but for the values that name the coupling", "program": "dft", "known_error": "In our tests on 150 semiconductors to which it gave 1 to 4 eV, HSE06 missed the measured gap by 0.3 eV on average, and was up to about 1 eV too narrow in ionic ones."}, "notes": ["Coordinates of k are in the reciprocal axes of the conventional cell."], "structure": {"cell": {"a": 6.118, "b": 14.955, "c": 6.108}, "sites": [["Cs", "4k", 0.25, 0.25, 0.2446], ["Mg", "2a", 0, 0, 0], ["Mg", "2b", 0, 0.5, 0], ["Mg", "2c", 0.5, 0, 0.5], ["Si", "2d", 0, 0, 0.5], ["As", "8l", 0.2269, 0.0967, 0.7265]], "relaxed_in": "r²SCAN+rVV10", "starting_structure": "a calculated one, made by putting other elements into a structure from the Materials Project or the Crystallography Open Database and relaxing it with the learned potential PET-OMat"}, "values": {"band_gap_eV": 1.79, "gap_type": "indirect", "valence_top_at": "zone-boundary point k = (0, 0, 0.5)", "conduction_bottom_at": "Γ", "least_direct_gap_eV": 1.95, "least_direct_gap_at": "Γ", "band_gap_with_spin_orbit_eV": 1.79}, "ground_state": {"method": "r²SCAN+rVV10", "program": "dft", "energy_above_hull_meV_per_atom": 0, "band_gap_eV": 1.49, "magnetic_order": "none"}, "notes_on_the_results": {"notes": ["Spin–orbit coupling doesn't change the gap in r²SCAN on this structure, and so is taken not to change HSE06's."]}, "run_times": {"this_property": ["HSE06 single point with band energies (10 atoms, 75 k-points, bands at 6 k-points): 99 s on 16 vCPUs (Intel Xeon).", "r²SCAN single point, 2 runs (10 atoms): 10 s (36 k-points) and 22 s (144 k-points) on 4 vCPUs (Intel Xeon).", "r²SCAN single point with band energies, 2 runs (10 atoms, 36 k-points): 30 s (bands at 64 k-points) and 33 s (bands at 37 k-points) on 4 vCPUs (Intel Xeon).", "r²SCAN+SOC single point with band energies (10 atoms, 36 k-points, with a search for the band edges over many further k-points): 33 s on 16 vCPUs (AMD EPYC).", "Together these used 42 vCPU-minutes.", "Of these, the runs added for a study of the band edges with spin–orbit coupling (methods run: r²SCAN, r²SCAN+SOC) used 15 vCPU-minutes.", "A calculation may also rest on runs that weren't added for it."]}}